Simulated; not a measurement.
{"formula": "ScF3", "space_group": "Pm-3m", "property": "the elastic constants, and the bulk, shear and Young's moduli", "method": {"name": "small strains, starting from the crystal as relaxed in revPBE+D3", "program": "our DFT code", "run_in": "revPBE+D3", "as_run": ["Our DFT code strained the relaxed crystal, in revPBE+D3."], "in_general": "The cell is strained slightly along each independent direction, its atoms are relaxed, and the elastic constants are read from the stresses, in the ground state's own method and magnetic order. The moduli are Hill's means for a dense polycrystal at 0 K. They say how a perfect crystal gives at first, and nothing of when it yields or breaks. Our DFT code, VASP or ABINIT gives the forces and stresses, and our own scripts fit the constants to them. Outside our DFT code they also relax the atoms, and they correct VASP's stress for its cutoff."}, "notes": ["Our DFT code strained the relaxed crystal, in revPBE+D3."], "caution": "Some of these results are doubtful; see the notes after them.", "values": {"bulk_modulus_in_GPa": 87, "shear_modulus_in_GPa": 40, "Young's_modulus_in_GPa": 105}, "structure": {"cell": {"a": 4.068}, "sites": [["Sc", "1a", 0, 0, 0], ["F", "3d", 0.5, 0, 0]], "relaxed_in": "revPBE+D3", "starting_structure": "a measured one from the Crystallography Open Database"}, "notes_on_the_results": {"notes": ["Elastic constants in GPa (atoms relaxed under strains of about 1%): C₁₁ = 230, C₁₂ = 16.2, C₄₄ = 18.0.", "A polycrystal, by Hill's mean: bulk modulus 87.3 GPa, shear modulus 40.2 GPa, Young's modulus 105 GPa, Poisson's ratio 0.30. The crystal is so anisotropic that the mean is only a rough guide, since Reuss's and Voigt's bounds put the shear modulus between 27.0 and 53.5 GPa."]}, "run_times": {"this_calculation": ["Our DFT code, revPBE+D3 relaxation in a fixed cell for the elastic constants, 2 runs (4 atoms, 256 k-points, 1 step): 2 s each on 4 vCPUs (Intel Xeon)."]}}